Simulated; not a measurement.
{"formula": "C11H7ClO3", "space_group": "P-1", "property": "band gap", "method": {"name": "HSE06, without phonons or spin–orbit coupling, but for the values that name the coupling", "program": "dft", "known_error": ""}, "notes": ["Coordinates of k are in the reciprocal axes of the conventional cell."], "values": {"band_gap_eV": 3.13, "gap_type": "direct", "valence_top_at": "zone-boundary point k = (0, 0, 0.5)", "conduction_bottom_at": "zone-boundary point k = (0, 0, 0.5)", "least_direct_gap_eV": 3.13, "band_gap_with_spin_orbit_eV": 3.13}, "structure": {"cell": {"a": 3.8, "b": 10.915, "c": 10.958, "alpha": 97.16, "beta": 88.58, "gamma": 100.26}, "sites": [["C", "2i", 0.0166, 0.1201, 0.2495], ["C", "2i", 0.0099, 0.7549, 0.7617], ["C", "2i", 0.1028, 0.8724, 0.2771], ["C", "2i", 0.0917, 0.1023, 0.8264], ["C", "2i", 0.1252, 0.3374, 0.3308], ["C", "2i", 0.123, 0.9816, 0.839], ["C", "2i", 0.181, 0.0932, 0.3538], ["C", "2i", 0.2299, 0.3377, 0.9161], ["C", "2i", 0.2667, 0.2043, 0.9201], ["C", "2i", 0.2842, 0.3093, 0.4353], ["C", "2i", 0.3134, 0.1868, 0.4471], ["H", "2i", -0.0493, 0.3477, 0.9117], ["H", "2i", 0.1419, 0.7343, 0.8413], ["H", "2i", 0.2647, 0.9637, 0.9179], ["H", "2i", 0.3557, 0.3705, 0.8324], ["H", "2i", 0.3586, 0.3939, 0.9973], ["H", "2i", 0.387, 0.3835, 0.5071], ["H", "2i", 0.4443, 0.1651, 0.5263], ["O", "2i", 0.1785, 0.7732, 0.296], ["O", "2i", 0.2194, 0.9737, 0.3653], ["O", "2i", 0.4502, 0.1767, 0.9995], ["Cl", "2i", 0.0942, 0.4921, 0.3185]], "relaxed_in": "r²SCAN+rVV10", "starting_structure": "a measured one from the Crystallography Open Database"}, "ground_state": {"method": "r²SCAN+rVV10", "program": "dft", "energy_above_hull_meV_per_atom": 261, "band_gap_eV": 2.42, "magnetic_order": "none"}, "notes_on_the_results": {"notes": ["The conduction bands are as low at the zone-boundary point k = (0, 0.5, −0.5), to within 0.01 eV.", "Spin–orbit coupling doesn't change the gap in r²SCAN on this structure, and so is taken not to change HSE06's.", "The remaining notes are on the crystal's structure and ground state.", "Its volume ends 7% smaller than in the measured structure from which it began. The calculation leaves out thermal and zero-point expansion."]}, "run_times": {"this_property": ["HSE06 single point with band energies (44 atoms, 24 k-points, bands at 4 k-points): 29 s on 32 vCPUs (Intel Xeon).", "r²SCAN single point, 2 runs (44 atoms): 5 s (24 k-points) and 17 s (90 k-points) on 16 vCPUs.", "r²SCAN single point with band energies, 2 runs (44 atoms, 24 k-points): 8 s (bands at 45 k-points) and 18 s (bands at 105 k-points) on 16 vCPUs (AMD EPYC).", "r²SCAN+SOC single point with band energies (44 atoms, 24 k-points, with a search for the band edges over many further k-points): 19 s on 16 vCPUs (AMD EPYC).", "Together these used 33 vCPU-minutes.", "Of these, the runs added for a study of the band edges with spin–orbit coupling (methods run: r²SCAN, r²SCAN+SOC) used 18 vCPU-minutes.", "A calculation may also rest on runs that weren't added for it."]}}